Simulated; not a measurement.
{"formula": "CsRbCuF6", "space_group": "C2", "property": "effective masses", "method": {"name": "r²SCAN without spin–orbit coupling or phonons, as the bare bands' conductivity masses, averaged over each edge's carriers at 300 K", "program": "The DFT code and BoltzTraP2 26.3.1"}, "notes": ["A carrier's mass is the harmonic mean over directions.", "The distance to the next band is the least at one k-point, among the states within 0.1 eV of the edge.", "A density-of-states mass is that of one band with both spins which would hold as many carriers.", "The moments are held in their order, which a real crystal may have lost at 300 K. Another order, even of nearly the same energy, can halve or double a heavy mass.", "Values are capped at 50 mₑ. A heavier mass is only rough, and the interpolation's noise can make it far too light.", "Coordinates of k are in the reciprocal axes of the conventional cell.", "The remaining notes are on the crystal's structure and ground state.", "r²SCAN can choose the wrong magnetic order, or give one to a crystal that really has none."], "caution": "Some of these results are doubtful; see the notes after them.", "values": {"electron_mass_mₑ": 26, "electron_masses_by_direction_mₑ": {"at 21° from c": 19, "along b": 26, "at 19° from [101]": 38}, "electron_density_of_states_mass_mₑ": 11, "effective_density_of_conduction_states_at_300_K_per_cm3": 9e+20, "conduction_bottom_at": "zone-boundary point k = (0, 1, 0)", "distance_to_the_next_conduction_band_of_its_spin_eV": "over 5", "distance_to_the_conduction_bottom_of_the_other_spin_eV": 0.56, "hole_mass_mₑ": 14, "hole_masses_by_direction_mₑ": {"along [101]": 4.9, "at 9° from [10−1]": "over 50", "along b": "over 50"}, "hole_density_of_states_mass_mₑ": 14, "effective_density_of_valence_states_at_300_K_per_cm3": 1.3e+21, "valence_top_at": "Γ", "distance_to_the_next_valence_band_of_its_spin_eV": 0.69, "distance_to_the_valence_top_of_the_other_spin_eV": 0.62}, "structure": {"cell": {"a": 6.405, "b": 11.04, "c": 5.537, "beta": 91.25}, "sites": [["Cs", "2a", 0, 0, 0], ["Rb", "2b", 0, 0.6604, 0.5], ["Cu", "2b", 0, 0.3271, 0.5], ["F", "4c", 0.1232, 0.2068, 0.6908], ["F", "4c", 0.1304, 0.4455, 0.6888], ["F", "4c", 0.2165, 0.3284, 0.3103]], "relaxed_in": "r²SCAN", "starting_structure": "a calculated one from the Alexandria database"}, "ground_state": {"method": "r²SCAN", "program": "dft", "energy_above_hull_meV_per_atom": 91, "magnetic_order": "ferromagnetic", "kind_of_order_is_decided_in_this_method": false}, "notes_on_the_results": {"notes": ["Electrons, whose edge lies at the zone-boundary point k = (0, 1, 0): 18.8 mₑ at 21° from c, 26.4 along b and 38.0 at 19° from [101], with a harmonic mean of 25.6. Their density-of-states mass, that of one band with both spins which would hold as many carriers as all their valleys do, is 10.9 mₑ. At the edge's own wavevector, the next band of its spin lies 7.07 eV higher. Among the states within 0.1 eV of the edge, that vertical distance falls to about 6.02 eV. The other spin's edge lies about 0.56 eV higher.", "The valence band comes within 0.02 eV of its top at the zone-boundary point k = (0, 1, 0) too.", "Holes, whose edge lies at Γ: 4.87 mₑ along [101], 380 at 9° from [10−1] and 1300 along b, with a harmonic mean of 14.4. Their band comes within 0.02 eV of that edge at the zone-boundary point k = (0, 1, 0), where the gap counts as direct. Their density-of-states mass, that of one band with both spins which would hold as many carriers as all their valleys do, is 14.0 mₑ. At the edge's own wavevector, the next band of its spin lies 0.76 eV lower. Among the states within 0.1 eV of the edge, that vertical distance falls to about 0.69 eV. The other spin's edge lies about 0.62 eV lower.", "The gap of these bands, 0.38 eV, is well under HSE06's, 2.02, but HSE06 can overstate the gaps of such compounds, so either may be the nearer.", "The real crystal may be a metal, without these band edges.", "The remaining notes are on the crystal's structure and ground state.", "The crystal's relaxation began in space group P312 with 9 atoms in the primitive cell, and didn't keep that symmetry.", "The magnetic order is undecided, since the lowest states are too close to rank with confidence.", "Without a U, the gap in r²SCAN of a compound with moments on an open d shell can be several times too narrow."], "on_the_method": {"known_error": "We have no test on magnets or on bands as narrow as its electrons' and holes', whose masses depend strongly on the functional, and whose real carriers often hop as small polarons."}}, "run_times": {"this_property": ["r²SCAN single point with band energies, 4 runs (9 atoms, 192 k-points, spin-polarised): from 18 s (bands at 297 k-points) to 63 s (bands at 320 k-points) on 16 vCPUs, summing to 2.2 min.", "BoltzTraP2, band interpolation and Boltzmann transport (9 atoms, 2 bands, 349 irreducible k-points): 5 s on 4 vCPUs (AMD EPYC).", "Together these used 36 vCPU-minutes."]}}